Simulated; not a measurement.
{"formula": "TaNbIr6", "space_group": "P4/mmm", "property": "orbital make-up of the electronic states", "method": {"name": "r²SCAN, with Löwdin's projections of the states", "program": "our DFT code", "known_error": "In our tests on 61 crystals, our DFT code and VASP agreed within 0.05 eV on a centre and 1 point on a share nine times in ten, but another choice of orbitals often changes a share by 10 to 60% of itself, and typically moves a centre by 0.1 eV, or by 0.3 for an early metal's d and 0.7 for a metal's p."}, "notes": ["Our DFT code projects the states on free atoms' orbitals, made orthogonal by Löwdin's method, and our own script averages over energy, so counts and shares are approximate.", "A shell's centre is the mean energy of the middle 80% of its filled states, over all its element's atoms, and its marks are the means around their 10% and 90% points. Its count includes its share of the bonds, so a formally empty shell has one too.", "Energies are from the Fermi level, and states are counted down to −12 eV, or −17 for Ta 5d and Nb 4d. A shell may have gaps between its marks, so its centre is a mean and needn't be a level. Weight in a distant band can pull a mark far out, and the centre too.", "Densities of states are of both spins, and are converged to about 5%, except beside narrow peaks and in dips. Those at the Fermi level are averaged over about 0.1 eV, so beside a steep edge they take in its tail.", "The rest of the states lies in shells that aren't named, such as most elements' outer s, or in no orbital, as between the atoms. Most metals' empty p shells aren't projected on, so their neighbours' counts and shares take in part of that weight.", "These states are calculated without spin–orbit coupling, which would split Ir 5d and Ta 5d."], "structure": {"cell": {"a": 5.513, "c": 3.9}, "sites": [["Ta", "1a", 0, 0, 0], ["Nb", "1c", 0.5, 0.5, 0], ["Ir", "2f", 0, 0.5, 0], ["Ir", "4k", 0.2501, 0.2501, 0.5]], "relaxed_in": "r²SCAN", "starting_structure": "a calculated one from the Alexandria database"}, "values": {"filled_shells": {"Ta 5d": {"electrons_per_atom": 3.8, "centre_eV": -3.93, "lower_mark_eV": -6.7, "upper_mark_eV": -1.3}, "Nb 4d": {"electrons_per_atom": 4.1, "centre_eV": -3.83, "lower_mark_eV": -6.7, "upper_mark_eV": -1.3}, "Ir 5d": {"electrons_per_atom": 7.9, "centre_eV": -3.65, "lower_mark_eV": -6.3, "upper_mark_eV": -1.2}}, "states_at_the_fermi_level_per_eV_per_atom": 0.28, "mean_states_per_eV_per_atom_in_ranges_from_the_fermi_level": {"−1.5 to 0 eV": 0.74, "−0.3 to 0 eV": 0.36, "0 to 0.3 eV": 0.27, "0 to 1.5 eV": 0.57}, "shares_at_the_fermi_level_percent": {"Ir 5d": 79, "Nb 4d": 6, "Ta 5d": 5, "the rest": 10}, "states_at_the_fermi_level_per_eV_per_atom_of_its_element": {"Ta 5d": 0.11, "Nb 4d": 0.14, "Ir 5d": 0.3}}, "ground_state": {"method": "r²SCAN", "program": "our DFT code", "energy_above_hull_meV_per_atom": 6, "magnetic_order": "none"}, "notes_on_the_results": {"notes": ["Within 1.5 eV of the Fermi level the density of states, per eV and atom and averaged over about 0.1 eV, is highest (1.26) at the upper end of that range. Within 1.5 eV of the Fermi level it is lowest (0.25) at +0.05 eV."]}, "run_times": {"this_property": ["Our DFT code, r²SCAN single point with density of states (8 atoms, 441 k-points, 2,448-point k-mesh for the density of states): 15 s on 16 vCPUs (AMD EPYC)."]}}